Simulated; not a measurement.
{"formula": "CuMg2InS4", "space_group": "I-42m", "property": "refractive index and optical absorption", "method": {"name": "r²SCAN by independent particles, moved to HSE06's gap, without excitons, local fields, phonons or spin–orbit coupling", "program": "dft", "known_error": "In our tests on 54 crystals with direct gaps over 1.2 eV, it missed the refractive index measured below the gap by 3% on average, while Abbe numbers were about a quarter too high, and absorption near the edge was often only half the measured."}, "notes": ["The onsets share the error of HSE06's gap. In our tests on 80 compounds of Cu or Ag, HSE06 missed the measured gap by 0.35 eV on average, and was usually too narrow.", "The remaining notes are on the crystal's structure and ground state.", "r²SCAN puts Cu's and Ag's filled d levels too high, so such a compound's gap is typically 0.6 to 1.1 eV too narrow, and can close."], "values": {"refractive_index_at_long_wavelengths": 2.25, "electronic_permittivity": 5.05, "refractive_index_at_589_nm": 2.41, "refractive_index_at_589_nm_by_polarisation": {"across c": 2.44, "along c": 2.33}, "birefringence_at_long_wavelengths": 0.071, "birefringence_at_589_nm": 0.116, "abbe_number": null, "onset_of_direct_absorption_at_1_per_μm_eV": 2.44, "onset_above_band_gap_eV": 0.03, "onset_of_direct_absorption_at_10_per_μm_eV": 3.26, "direct_absorption_at_589_nm_per_μm": 0, "efficiency_of_an_ideal_solar_cell_0.5_μm_thick_by_direct_absorption_percent": 13.3}, "structure": {"cell": {"a": 5.609, "c": 11.158}, "sites": [["Cu", "2a", 0, 0, 0], ["Mg", "4d", 0, 0.5, 0.25], ["In", "2b", 0, 0, 0.5], ["S", "8i", 0.2385, 0.2385, 0.1223]], "relaxed_in": "r²SCAN", "starting_structure": "a calculated one, made by putting other elements into a structure from the Materials Project or the Crystallography Open Database and relaxing it with the learned potential PET-OMat"}, "ground_state": {"method": "r²SCAN", "program": "dft", "energy_above_hull_meV_per_atom": 28, "magnetic_order": "none"}, "notes_on_the_results": {"notes": ["Every transition is moved up by 0.88 eV, which makes the least direct gap 2.41 eV, as in HSE06. That is also its band gap.", "The transition across r²SCAN's least direct gap, at Γ, is allowed: its Kane energy 2|p|²/m is 2.6 eV, as a mean over polarisations (3.8 across c and 0.00 along c). That is summed over the 2 transitions within about 0.03 eV of the lowest.", "The polarisations' onsets lie close together: their spread, from where one reaches 1 per μm to where all do, is 0.08 eV.", "Up to 9 eV, the mean ε₂, smoothed, has peaks of 3.9 at 3.6 eV, 5.7 at 6.0 eV and 10 at 7.8 eV.", "The mean index rises by 0.1982 from 656 to 486 nm, for an Abbe number of 7.1, which doesn't count, since the crystal absorbs at or near those wavelengths.", "Sunlight (AM1.5G) offers 7.4 mA/cm² above the band gap of 2.41 eV, of which a film 500 nm thick on a mirror, with no reflection at its front, absorbs 6.9. With only the radiative loss of a perfect absorber with that gap, a film's efficiency would be 13.3%."]}, "run_times": {"this_property": ["HSE06 single point (8 atoms, 75 k-points): 23 s on 16 vCPUs (AMD EPYC).", "r²SCAN single point with independent-particle optics, 2 runs (8 atoms, 5×5×5 k-mesh): 11 s (1 k-point for the optics, 14 empty bands) and 47 s (34 empty bands) on 4 vCPUs (AMD EPYC).", "Together these used 10 vCPU-minutes."]}}